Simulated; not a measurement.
{"material": "amorphous Si₈₃Zn₁₇ oxide", "family": "silicate glasses and oxynitrides", "design": {"base": "Si", "second": "Zn", "second_percent": 17, "third": null, "third_percent": 0, "fourth": null, "fourth_percent": 0, "nitrogen": 0}, "nominal_atomic_percent": {"O": 64.66, "Si": 29.33, "Zn": 6.01}, "method": "One cell of this glass, which learned potentials quenched from the melt and DFT then relaxed. One cell's values scatter about the glass's. Springs kept the hot anions from pairing. So fast a quench leaves more disorder than a real glass has, and the composition may really crystallise or unmix. VASP then calculated the cells in r²SCAN+rVV10 at one k-point, without spin. A learned potential proposes how the ions follow a strain or a field, and directions in which it slides are pinned. That can leave one cell's modulus a fifth too high. The moduli are Voigt's averages, an upper bound. Neighbours are counted within 1.32 times the cation's usual distance to its three nearest anions, and their means are over the cations. The mean bond length averages each kind of bond's median. The formation energy is from the elements' crystals and molecules, with no correction. The electrons' responses are plain r²SCAN's. The spectrum is of independent electrons on a finer mesh, with the empty bands raised by HSE06's shift. Tauc's line is fitted where α is 30,000 to 200,000 per cm, and no gap is given where it ends well below the cells' lowest transitions. The index is at 633 nm, from ε∞ in a finite field, with that spectrum's dispersion.", "check_against_measurements": {"summary": "Against measurements on dense films and bulk glasses of oxides and oxynitrides, this method's mean error, and its root-mean-square error in a change, were: density 1% low and 5% (45 cases); Young's modulus 18% low and 21% (29 cases); index 1% high and 3% (34 cases); dielectric constant κ 3% low and 37% (76 cases); Tauc gap 13% low and 23% (31 cases, and 1 with no value). Over amorphous materials of all sorts, they were 1% high and 2% for 50 bond lengths, and 1% high and 13% for 53 coordination numbers. No formation energy or thermal conductivity was compared.", "properties": {"density": {"bar": "met", "least_change_taken_as_resolved": "12%"}, "Young's modulus": {"bar": "missed, with an error in a change of 21% (23% among films), against a bar of 11% and 64% for predicting no change", "least_change_taken_as_resolved": "26%"}, "refractive index": {"bar": "missed, with an error in a change of 4.1% among films, against a bar of 3.5% and 19% for predicting no change", "least_change_taken_as_resolved": "7%"}, "dielectric constant κ": {"bar": "missed, with an error in a change of 37% (45% among films), against a bar of 15% and 90% for predicting no change", "least_change_taken_as_resolved": "45%"}, "Tauc gap": {"bar": "missed, with an error in a change of 23%, against a bar of 9% and 39% for predicting no change", "least_change_taken_as_resolved": "26%"}, "mean bond length": {"bar": "missed, with an error in a change of 2.7% among films, against a bar of 2% and 22% for predicting no change", "least_change_taken_as_resolved": "4%"}, "mean coordination number": {"bar": "missed, with an error in a change of 13% (15% among films), against a bar of 10% and 69% for predicting no change", "least_change_taken_as_resolved": "17%"}}}, "atoms_in_the_cell": {"O": 64, "Si": 29, "Zn": 6}, "density_g_per_cm3": 2.539, "youngs_modulus_gpa": 63.446, "mean_coordination": 3.943, "mean_bond_length_angstrom": 1.675, "formation_energy_ev_per_atom": -2.778, "static_dielectric_constant": 4.651, "refractive_index": 1.504, "tauc_gap_ev": 5.228, "bulk_modulus_gpa": 38.551, "shear_modulus_gpa": 25.882, "electronic_dielectric_constant": 2.235, "hse06_gap_between_levels_at_gamma_ev": 5.186, "failures": [], "structure_from_the_learned_potential": {"cubic_cell_side_angstrom": 11.387, "positions_angstrom": {"O": [[11.386, 1.368, 7.02], [4.619, 4.743, 2.697], [8.397, 8.814, 10.229], [2.15, 8.558, 3.434], [2.489, 2.666, 4.942], [1.849, 9.75, 6.389], [10.205, 7.251, 8.767], [1.186, 3.212, 8.525], [6.669, 4.397, 4.314], [9.1, 10.352, 3.237], [6.636, 3.16, 1.969], [4.856, 2.431, 3.798], [11.198, 4.464, 3.46], [11.282, 7.009, 3.333], [9.477, 3.607, 8.513], [2.133, 0.768, 8.392], [7.614, 6.245, 6.055], [4.406, 9.106, 10.981], [9.739, 5.876, 1.557], [8.546, 3.336, 0.138], [3.457, 6.935, 1.828], [2.828, 9.065, 8.785], [4.503, 2.012, 8.008], [2.395, 5.158, 9.706], [4.907, 4.361, 9.139], [4.363, 9.862, 4.835], [0.369, 8.913, 1.512], [6.759, 11.37, 3.353], [4.329, 9.372, 2.206], [4.071, 10.819, 7.298], [8.274, 1.033, 1.52], [9.855, 10.986, 5.69], [8.186, 6.177, 9.887], [9.302, 11.198, 10.723], [10.244, 10.767, 8.278], [7.697, 9.983, 1.114], [1.884, 2.961, 11.075], [4.085, 8.183, 6.722], [2.404, 10.415, 0.705], [4.951, 0.073, 0.757], [4.196, 0.157, 9.787], [5.82, 2.086, 10.309], [4.536, 7.445, 4.142], [9.039, 5.671, 4.092], [7.904, 8.084, 7.814], [1.998, 8.09, 10.959], [8.772, 1.426, 7.267], [9.131, 3.149, 2.7], [6.769, 10.998, 10.256], [4.172, 6.926, 9.646], [11.207, 4.477, 10.338], [8.53, 3.807, 6.046], [10.908, 1.829, 4.071], [2.119, 4.745, 1.571], [6.905, 3.081, 8.054], [4.324, 5.091, 0.156], [2.748, 2.363, 2.188], [9.033, 8.534, 5.338], [0.172, 2.746, 1.603], [11.202, 1.267, 9.683], [3.179, 0.399, 3.704], [0.309, 10.115, 10.505], [6.498, 8.54, 5.624], [11.28, 9.463, 4.13]], "Si": [[1.315, 4.013, 9.96], [3.748, 0.614, 8.316], [9.984, 0.399, 7.033], [0.836, 1.666, 8.421], [7.918, 11.04, 2.356], [0.539, 8.436, 3.06], [5.55, 2.901, 8.896], [5.5, 0.521, 10.655], [3.647, 8.064, 2.944], [8.402, 3.014, 7.451], [4.004, 10.121, 0.787], [10.278, 5.757, 3.039], [9.753, 9.8, 4.599], [8.68, 7.591, 9.176], [3.628, 5.35, 1.59], [10.71, 2.983, 3.005], [3.155, 9.43, 7.248], [10.613, 11.07, 9.829], [1.704, 3.189, 1.299], [8.011, 10.199, 10.936], [3.362, 8.258, 10.059], [1.234, 9.367, 0.223], [3.265, 2.023, 3.703], [7.967, 5.004, 5.08], [4.927, 8.472, 5.37], [8.117, 2.64, 1.56], [7.824, 7.848, 6.216], [3.981, 5.367, 9.992], [5.727, 3.68, 3.212]], "Zn": [[10.081, 5.41, 8.929], [8.737, 5.416, 0.121], [5.015, 11.131, 3.595], [2.421, 10.397, 4.761], [9.954, 2.901, 10.328], [0.823, 2.067, 5.313]]}}, "structure_relaxed_by_dft": {"cubic_cell_side_angstrom": 11.342, "positions_angstrom": {"O": [[11.325, 1.375, 6.98], [4.564, 4.711, 2.69], [8.4, 8.813, 10.171], [2.15, 8.516, 3.434], [2.464, 2.718, 4.909], [1.776, 9.716, 6.394], [10.209, 7.254, 8.718], [1.18, 3.228, 8.451], [6.62, 4.372, 4.308], [9.078, 10.319, 3.206], [6.598, 3.173, 1.951], [4.829, 2.391, 3.769], [11.168, 4.37, 3.476], [11.273, 6.933, 3.359], [9.472, 3.606, 8.467], [2.126, 0.782, 8.335], [7.588, 6.211, 6.025], [4.41, 9.102, 10.956], [9.768, 5.789, 1.548], [8.511, 3.323, 0.131], [3.45, 6.918, 1.814], [2.801, 9.069, 8.784], [4.496, 2.014, 7.954], [2.394, 5.175, 9.628], [4.896, 4.378, 9.07], [4.284, 9.787, 4.831], [0.356, 8.849, 1.524], [6.708, 11.269, 3.368], [4.343, 9.342, 2.223], [4.047, 10.768, 7.258], [8.169, 1.013, 1.498], [9.798, 10.942, 5.666], [8.184, 6.169, 9.85], [9.273, 11.187, 10.703], [10.221, 10.716, 8.26], [7.65, 9.916, 1.108], [1.914, 2.949, 10.983], [4.012, 8.126, 6.722], [2.398, 10.372, 0.752], [4.929, 0.115, 0.774], [4.174, 0.176, 9.75], [5.786, 2.119, 10.27], [4.525, 7.382, 4.144], [9.011, 5.614, 4.061], [7.889, 8.061, 7.78], [2.009, 8.05, 10.944], [8.728, 1.407, 7.266], [9.093, 3.076, 2.697], [6.744, 10.987, 10.218], [4.19, 6.936, 9.61], [11.181, 4.476, 10.293], [8.518, 3.763, 5.999], [10.944, 1.713, 3.971], [2.083, 4.73, 1.542], [6.894, 3.095, 8.018], [4.297, 5.073, 0.14], [2.721, 2.34, 2.159], [8.984, 8.49, 5.291], [0.151, 2.73, 1.523], [11.167, 1.281, 9.646], [3.115, 0.399, 3.726], [0.32, 10.087, 10.494], [6.444, 8.507, 5.636], [11.246, 9.414, 4.127]], "Si": [[1.329, 4.018, 9.887], [3.739, 0.619, 8.271], [9.942, 0.386, 7.015], [0.831, 1.677, 8.372], [7.86, 10.976, 2.349], [0.545, 8.371, 3.067], [5.533, 2.915, 8.845], [5.473, 0.554, 10.623], [3.654, 8.032, 2.947], [8.387, 3.003, 7.423], [4.005, 10.104, 0.818], [10.275, 5.681, 3.042], [9.712, 9.76, 4.572], [8.679, 7.579, 9.135], [3.596, 5.333, 1.572], [10.679, 2.904, 2.956], [3.097, 9.396, 7.233], [10.585, 11.039, 9.811], [1.694, 3.167, 1.251], [7.982, 10.179, 10.892], [3.364, 8.253, 10.037], [1.235, 9.324, 0.252], [3.223, 2.023, 3.686], [7.936, 4.965, 5.054], [4.875, 8.41, 5.381], [8.066, 2.623, 1.541], [7.787, 7.815, 6.19], [3.977, 5.375, 9.929], [5.683, 3.659, 3.2]], "Zn": [[10.099, 5.406, 8.867], [8.725, 5.409, 0.12], [4.962, 11.104, 3.655], [2.323, 10.339, 4.739], [9.928, 2.897, 10.295], [0.8, 2.107, 5.295]]}}, "run_times": ["melt and quench on the learned potential PET-MAD-S 1.6, 6 runs (99 atoms): 3,262 to 10,519 s each on 4 vCPUs (AMD EPYC, Intel Xeon).", "r²SCAN+rVV10 relaxation in VASP, 6 runs (99 atoms): 401 to 2,779 s each on 16 vCPUs (AMD EPYC, Intel Xeon).", "r²SCAN response to a field in VASP, 4 runs (99 atoms): 768 to 1,170 s each on 16 vCPUs (Intel Xeon).", "r²SCAN response to a field in VASP (again, by damped steps, as the Born charges had missed their sum rule), 2 runs (99 atoms): 854 to 1,179 s each on 16 vCPUs (AMD EPYC).", "r²SCAN+rVV10 force constants in VASP, 4 runs (99 atoms): 790 to 1,232 s each on 16 vCPUs (AMD EPYC, Intel Xeon).", "r²SCAN+rVV10 elastic constants in VASP, 6 runs (99 atoms): 1,498 to 4,752 s each on 16 vCPUs (AMD EPYC, Intel Xeon).", "HSE06 levels in VASP, 4 runs (99 atoms): 138 to 166 s each on 16 vCPUs (AMD EPYC, Intel Xeon).", "r²SCAN optical spectrum in VASP, 4 runs (99 atoms): 443 to 949 s each on 16 vCPUs (AMD EPYC, Intel Xeon)."]}